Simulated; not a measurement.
{"formula": "AgPS", "space_group": "Pnma", "property": "Seebeck coefficient against doping and temperature", "of": {"carriers": "electrons"}, "method": {"name": "Boltzmann equation at a constant relaxation time, on r²SCAN's bands with spin–orbit coupling", "program": "The DFT code and BoltzTraP2 26.3.1", "known_error": "In our tests on 18 doped crystals with gaps under 1 eV in r²SCAN, it missed 76 measured coefficients by 24 μV/K in the median, and nine in ten by under 100. Our checks add no k-points between the lines that a note describes, so a value can occasionally be off by several times what they show, above all where many bands cross near an edge, as in a supercell."}, "notes": ["Each mass is that of one parabolic band with as many electrons and the same conductivity or Seebeck coefficient. Those are of the electrons alone, and count the undoped crystal's own among them.", "While one sign of carrier conducts, the coefficient depends on how the relaxation time changes with energy, and not on its length. The second set of values has scattering in proportion to the density of states, which in doped crystals missed measurements by more, nearly always falling short, and sometimes had the wrong sign.", "The highest power factor is sought among the dopings of 10¹⁷ to 10²¹ per cm³ that give the coefficient the carriers' own sign, and leave the Fermi level within 0.5 eV of the gap.", "Doping only moves the Fermi level in the static crystal's bands, which is crude at 10²¹ per cm³. Phonon drag and polarons are left out, and whether the crystal can be so doped or so heated isn't calculated.", "The remaining notes are on the crystal's structure and ground state.", "r²SCAN puts Cu's and Ag's filled d levels too high, so such a compound's gap is typically 0.6 to 1.1 eV too narrow, and can close."], "caution": "Some of these results are doubtful; see the notes after them.", "values": {"net_doping_per_cm3": [1e+18, 1e+19, 1e+20, 1e+21], "seebeck_coefficient_microvolt_per_K": {"300 K": [-586, -390, -196, -43], "600 K": [-145, -390, -261, -73], "900 K": [-91, -172, -276, -93]}, "seebeck_coefficient_with_scattering_by_density_of_states_microvolt_per_K": {"300 K": [-556, -372, -180, -58], "600 K": [180, -203, -254, -97], "900 K": [94, 32, -251, -120]}, "seebeck_coefficient_by_axis_microvolt_per_K": {"a": {"300 K": [-536, -350, -153, null], "600 K": [342, null, -194, null], "900 K": [301, 288, -47, -23]}, "b": {"300 K": [-588, -392, -198, -44], "600 K": [-201, -404, -263, -74], "900 K": [-140, -214, -281, -94]}, "c": {"300 K": [-560, -366, -170, -1], "600 K": [152, -236, -215, -21], "900 K": [170, 110, -184, -42]}}, "conductivity_over_relaxation_time_1e18_per_ohm_m_s": {"300 K": [0.062, 0.62, 6.2, 61], "600 K": [0.35, 0.7, 6.1, 60], "900 K": [1.8, 1.9, 6.3, 59]}, "conductivity_over_relaxation_time_by_axis_1e18_per_ohm_m_s": {"a": {"300 K": [0.003, 0.029, 0.26, null], "600 K": [0.055, 0.036, 0.18, null], "900 K": [0.31, 0.25, 0.18, 0.65]}, "b": {"300 K": [0.17, 1.7, 17, 180], "600 K": [0.91, 2.0, 18, 180], "900 K": [4.6, 5.1, 18, 170]}, "c": {"300 K": [0.0096, 0.095, 0.89, 3.9], "600 K": [0.08, 0.095, 0.69, 3.6], "900 K": [0.4, 0.36, 0.61, 3.2]}}, "undoped_seebeck_coefficient_microvolt_per_K": {"300 K": -38, "600 K": -73, "900 K": -81}, "undoped_seebeck_coefficient_with_scattering_by_density_of_states_microvolt_per_K": {"300 K": 496, "600 K": 216, "900 K": 100}, "undoped_seebeck_coefficient_by_axis_microvolt_per_K": {"a": {"300 K": 534, "600 K": 357, "900 K": 301}, "b": {"300 K": -118, "600 K": -132, "900 K": -131}, "c": {"300 K": 303, "600 K": 204, "900 K": 176}}, "undoped_conductivity_over_relaxation_time_1e18_per_ohm_m_s": {"300 K": 0.0044, "600 K": 0.34, "900 K": 1.8}, "undoped_conductivity_over_relaxation_time_by_axis_1e18_per_ohm_m_s": {"a": {"300 K": 0.00082, "600 K": 0.063, "900 K": 0.32}, "b": {"300 K": 0.011, "600 K": 0.87, "900 K": 4.6}, "c": {"300 K": 0.0012, "600 K": 0.087, "900 K": 0.41}}, "undoped_carriers_of_each_sign_per_cm3": {"300 K": 3.3e+16, "600 K": 2.8e+18, "900 K": 1.6e+19}, "fermi_level_above_the_conduction_band_bottom_eV": {"300 K": [-0.12, -0.06, 0.01, 0.18], "600 K": [-0.22, -0.16, -0.03, 0.19], "900 K": [-0.24, -0.22, -0.09, 0.18]}, "conductivity_mass_in_electron_masses": {"300 K": [0.45, 0.45, 0.46, 0.46], "600 K": [0.46, 0.46, 0.46, 0.47], "900 K": [0.47, 0.47, 0.47, 0.48]}, "seebeck_mass_in_electron_masses": {"300 K": [2.1, 2.1, 2.0, 1.4], "600 K": [1.8, 1.8, 1.7, 1.3], "900 K": [1.5, 1.5, 1.5, 1.1]}, "highest_power_factor_over_relaxation_time_1e10_W_per_m_K2_s": {"300 K": 25, "600 K": 53, "900 K": 72}, "doping_at_that_power_factor_per_cm3": {"300 K": 2e+20, "600 K": 3e+20, "900 K": 4e+20}, "seebeck_coefficient_at_that_power_factor_microvolt_per_K": {"300 K": -156, "600 K": -165, "900 K": -173}, "gap_of_these_bands_eV": 0.36}, "structure": {"cell": {"a": 11.992, "b": 3.541, "c": 5.878}, "sites": [["Ag", "4c", 0.1468, 0.25, 0.0913], ["P", "4c", 0.0013, 0.25, 0.3739], ["S", "4c", 0.3428, 0.25, 0.2666]], "relaxed_in": "r²SCAN", "starting_structure": "a calculated one from the Alexandria database"}, "ground_state": {"method": "r²SCAN", "program": "dft", "energy_above_hull_meV_per_atom": 35, "magnetic_order": "none"}, "notes_on_the_results": {"notes": ["The undoped crystal's own electrons and holes change the coefficient by 10 μV/K or more up to 10¹⁹ per cm³ at 600 K and up to 10²⁰ at 900 K, and the second set's often at heavier doping and lower temperature too. Those values hang on the gap, and on giving electrons and holes the same relaxation time. r²SCAN usually makes a gap too narrow. HSE06 gives these bands a gap of 0.89 eV.", "The bands have a gap of 0.36 eV, against a gap of 0.36 eV without spin–orbit coupling.", "Within 0.3 eV of their bottom, the conduction bands have minima at the zone-boundary point k = (0.5, 0, 0.5) (one valley, shared by 2 bands). Here k is in the reciprocal axes of the conventional cell. Valleys with a barrier of under 15 meV between them count as one. Where two bands cross, the interpolation can make the crossing look like a valley.", "The sums count the calculated bands' states within 1.2 eV of the band edges, with BoltzTraP2's limit on the Fermi function's argument (fd._FD_XMAX) set to 60. For the second set, our script finds the mean squared velocity at each energy in bins of 0.005 meV, on up to eight randomly shifted k-meshes.", "BoltzTraP2 interpolated the bands from 1,104 k-points that symmetry leaves distinct, and misses further points near the edges by about 1 meV. The crystal's lattice planes lie up to 12.0 Å apart, so each k-point near a band edge was put on a line of 16 across the zone, at right angles to those planes. As a check, the sums were repeated with lines of half as many, and with a Fourier series that is smoother from one line to the next, each time with other random shifts. That changes the given tables of Seebeck coefficients and conductivities by 5% or less, with a coefficient's size taken as at least 86 μV/K and at most 500. Any that it changes by over 5%, or doesn't give, is null, as is an axis's coefficient wherever its conductivity is. So is any mass or power factor that rests on one, or itself changes by over 10%, or whose best doping isn't settled.", "The undoped values hang on the gap, and the coefficient above all on the assumption that electrons and holes have the same relaxation time. At 300, 600 and 900 K the two sets disagree even in its sign, so the bands alone don't settle it. At 300 K they hold only for a perfect crystal, since a real one's defects can outnumber so few carriers.", "The values without an axis are for grains of all orientations side by side. It can conduct under 5% as well along a and along c as it does at best, so the coefficient there is of little use, and a few carriers of the other sign can set it."]}, "run_times": {"this_property": ["r²SCAN+SOC single point with band energies, 7 runs (12 atoms, 80 k-points): from 20 s (bands at 42 k-points) to 1.7 min (bands at 192 k-points) on 16 vCPUs, summing to 6.8 min.", "BoltzTraP2, band interpolation and Boltzmann transport, 3 runs (12 atoms, 8 bands): from 43 s to 54 s (both of those: 1,104 irreducible k-points) on 4 vCPUs (Intel Xeon), summing to 2.5 min.", "BoltzTraP2, band interpolation and search for valleys (12 atoms, 8 bands, 534 irreducible k-points): 14 s on 4 vCPUs (AMD EPYC).", "Together these used 2.0 vCPU-hours."]}}